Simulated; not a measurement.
{"material": "amorphous Al₇₆Zr₂₄ oxynitride with 40% N", "family": "silicate glasses and oxynitrides", "design": {"base": "Al", "second": "Zr", "second_percent": 24, "third": null, "third_percent": 0, "fourth": null, "fourth_percent": 0, "nitrogen": 40}, "nominal_atomic_percent": {"Al": 32.34, "N": 22.98, "O": 34.47, "Zr": 10.21}, "method": "One cell of this glass, which learned potentials quenched from the melt and DFT then relaxed. One cell's values scatter about the glass's. Springs kept the hot anions from pairing. So fast a quench leaves more disorder than a real glass has, and the composition may really crystallise or unmix. VASP then calculated the cells in r²SCAN+rVV10 at one k-point, without spin. A cell counts as relaxed if no force is over 0.15 eV/Å. A learned potential proposes how the ions follow a strain or a field, and directions in which it slides are pinned. That can leave one cell's modulus a fifth too high. The moduli are Voigt's averages, an upper bound. Neighbours are counted within 1.32 times the cation's usual distance to its three nearest anions, and their means are over the cations. The mean bond length averages each kind of bond's median. The formation energy is from the elements' crystals and molecules, whose runs had their own cutoff and k-meshes, with no correction. The electrons' responses are plain r²SCAN's. The spectrum is of independent electrons on a finer mesh, with the empty bands raised by HSE06's shift. Tauc's line is fitted where α is 30,000 to 200,000 per cm, and no gap is given where it ends well below the cells' lowest transitions. The index is at 633 nm, from ε∞ in a finite field, with that spectrum's dispersion.", "check_against_measurements": {"summary": "Against measurements on dense films and bulk glasses of oxides and oxynitrides, this method's mean error, and its root-mean-square error in a change, were: density 1% low and 5% (45 cases); Young's modulus 18% low and 21% (29 cases); index 1% high and 3% (34 cases); dielectric constant κ 3% low and 37% (76 cases); Tauc gap 13% low and 23% (31 cases, and 1 with no value). Over amorphous materials of all sorts, they were 1% high and 2% for 50 bond lengths, and 1% high and 13% for 53 coordination numbers. No formation energy or thermal conductivity was compared.", "properties": {"density": {"bar": "met", "least_change_taken_as_resolved": "12%"}, "Young's modulus": {"bar": "missed, with an error in a change of 21% (23% among films), against a bar of 11% and 64% for predicting no change", "least_change_taken_as_resolved": "26%"}, "refractive index": {"bar": "missed, with an error in a change of 4.1% among films, against a bar of 3.5% and 19% for predicting no change", "least_change_taken_as_resolved": "7%"}, "dielectric constant κ": {"bar": "missed, with an error in a change of 37% (45% among films), against a bar of 15% and 90% for predicting no change", "least_change_taken_as_resolved": "45%"}, "Tauc gap": {"bar": "missed, with an error in a change of 23%, against a bar of 9% and 39% for predicting no change", "least_change_taken_as_resolved": "26%"}, "mean bond length": {"bar": "missed, with an error in a change of 2.7% among films, against a bar of 2% and 22% for predicting no change", "least_change_taken_as_resolved": "4%"}, "mean coordination number": {"bar": "missed, with an error in a change of 13% (15% among films), against a bar of 10% and 69% for predicting no change", "least_change_taken_as_resolved": "17%"}}}, "atoms_in_the_cell": {"Al": 33, "N": 23, "O": 35, "Zr": 10}, "density_g_per_cm3": 3.781, "youngs_modulus_gpa": 159.87, "mean_coordination": 4.605, "mean_bond_length_angstrom": 1.931, "formation_energy_ev_per_atom": -2.501, "static_dielectric_constant": 13.241, "refractive_index": 2.03, "tauc_gap_ev": 4.196, "bulk_modulus_gpa": 126.707, "shear_modulus_gpa": 61.979, "electronic_dielectric_constant": 3.97, "hse06_gap_between_levels_at_gamma_ev": 3.603, "failures": [], "structure_from_the_learned_potential": {"cubic_cell_side_angstrom": 10.566, "positions_angstrom": {"Al": [[0.017, 0.314, 6.117], [1.19, 6.376, 5.514], [5.19, 2.889, 5.376], [7.526, 7.294, 8.359], [4.317, 4.609, 8.172], [3.426, 9.159, 1.747], [4.811, 8.663, 4.696], [1.66, 4.577, 9.245], [2.921, 3.836, 6.01], [9.105, 5.133, 6.843], [4.076, 5.473, 4.215], [3.303, 10.384, 9.506], [0.16, 3.179, 5.98], [7.994, 2.061, 3.972], [5.473, 7.201, 2.48], [8.166, 10.35, 9.188], [0.709, 9.184, 3.496], [6.373, 5.363, 10.493], [8.082, 3.151, 1.045], [0.791, 3.07, 3.361], [3.776, 5.728, 1.199], [2.587, 1.198, 4.774], [0.852, 10.556, 8.862], [5.704, 3.784, 2.481], [7.674, 10.008, 4.815], [8.49, 0.093, 1.693], [2.63, 1.846, 7.905], [8.403, 8.006, 2.694], [4.658, 7.747, 7.431], [2.055, 9.218, 6.425], [6.897, 6.945, 5.312], [0.407, 8.549, 0.835], [1.23, 6.182, 2.678]], "N": [[2.594, 3.733, 7.908], [7.585, 3.507, 2.812], [8.85, 0.421, 5.787], [4.189, 10.413, 0.598], [1.924, 1.239, 9.824], [6.762, 0.561, 8.149], [1.323, 10.23, 4.957], [3.832, 1.651, 6.126], [9.716, 9.261, 2.239], [1.453, 8.974, 9.769], [6.846, 2.25, 5.409], [7.274, 10.349, 0.261], [10.502, 5.078, 5.652], [0.187, 3.968, 10.137], [8.975, 6.191, 8.295], [4.008, 7.587, 0.83], [5.146, 2.559, 1.167], [3.821, 8.787, 6.172], [4.481, 8.937, 8.866], [1.722, 2.876, 4.888], [5.52, 5.459, 1.598], [5.376, 6.847, 4.332], [4.598, 3.77, 3.909]], "O": [[8.392, 8.821, 8.312], [8.934, 6.364, 2.586], [4.517, 8.816, 3.021], [7.907, 5.54, 5.506], [6.553, 7.038, 9.799], [2.52, 10.48, 7.739], [0.722, 1.711, 7.034], [4.726, 4.209, 6.499], [6.369, 7.331, 6.991], [9.214, 1.747, 1.447], [2.742, 5.549, 5.392], [7.652, 2.49, 10.045], [9.673, 7.852, 10.323], [3.37, 0.802, 3.256], [6.846, 8.092, 1.845], [2.951, 5.801, 2.758], [4.274, 1.316, 8.777], [2.944, 5.192, 10.353], [1.245, 7.63, 6.724], [8.048, 4.858, 0.378], [7.936, 8.238, 4.46], [1.381, 2.302, 1.899], [0.214, 9.702, 7.419], [9.222, 3.388, 7.084], [3.879, 6.36, 8.134], [9.797, 0.521, 9.482], [9.727, 2.752, 4.267], [7.724, 0.413, 3.284], [0.928, 7.378, 3.979], [6.016, 9.828, 5.363], [5.619, 4.35, 9.279], [0.865, 6.789, 1.105], [1.714, 9.228, 2.031], [1.036, 6.267, 9.015], [0.318, 4.685, 2.849]], "Zr": [[4.935, 0.077, 7.069], [5.775, 8.86, 0.059], [5.947, 1.557, 10.085], [2.821, 7.354, 9.659], [7.93, 1.806, 6.98], [8.989, 4.866, 3.831], [3.393, 1.6, 1.502], [10.382, 7.879, 8.334], [0.258, 2.076, 0.146], [9.788, 5.775, 10.476]]}}, "structure_relaxed_by_dft": {"cubic_cell_side_angstrom": 10.564, "positions_angstrom": {"Al": [[0.007, 0.3, 6.095], [1.199, 6.374, 5.521], [5.18, 2.883, 5.377], [7.511, 7.289, 8.35], [4.296, 4.601, 8.179], [3.414, 9.152, 1.74], [4.8, 8.656, 4.696], [1.636, 4.577, 9.265], [2.909, 3.835, 6.019], [9.105, 5.133, 6.833], [4.078, 5.468, 4.213], [3.277, 10.388, 9.518], [0.163, 3.175, 5.979], [8.003, 2.073, 3.956], [5.444, 7.209, 2.469], [8.147, 10.362, 9.18], [0.703, 9.171, 3.499], [6.363, 5.361, 10.487], [8.09, 3.149, 1.035], [0.81, 3.062, 3.359], [3.78, 5.716, 1.198], [2.588, 1.182, 4.801], [0.837, 0.011, 8.827], [5.736, 3.803, 2.498], [7.654, 9.999, 4.779], [8.471, 0.093, 1.69], [2.626, 1.855, 7.927], [8.406, 7.985, 2.671], [4.654, 7.744, 7.442], [2.047, 9.209, 6.44], [6.896, 6.947, 5.306], [0.409, 8.562, 0.831], [1.247, 6.184, 2.666]], "N": [[2.565, 3.746, 7.912], [7.613, 3.529, 2.811], [8.844, 0.417, 5.734], [4.163, 10.424, 0.615], [1.901, 1.264, 9.769], [6.751, 0.575, 8.123], [1.326, 10.218, 4.952], [3.833, 1.65, 6.138], [9.714, 9.263, 2.24], [1.456, 8.989, 9.762], [6.848, 2.271, 5.391], [7.253, 10.357, 0.255], [10.512, 5.072, 5.654], [0.174, 3.976, 10.191], [8.973, 6.197, 8.293], [4.007, 7.582, 0.825], [5.239, 2.542, 1.2], [3.814, 8.778, 6.18], [4.481, 8.952, 8.867], [1.732, 2.867, 4.893], [5.525, 5.464, 1.6], [5.375, 6.835, 4.326], [4.592, 3.759, 3.9]], "O": [[8.367, 8.82, 8.326], [8.97, 6.35, 2.509], [4.487, 8.788, 3.023], [7.923, 5.55, 5.484], [6.531, 7.025, 9.782], [2.511, 10.478, 7.733], [0.693, 1.695, 7.017], [4.72, 4.186, 6.516], [6.36, 7.336, 6.981], [9.212, 1.738, 1.46], [2.746, 5.541, 5.392], [7.695, 2.488, 10.017], [9.666, 7.861, 10.339], [3.445, 0.783, 3.324], [6.838, 8.088, 1.842], [2.967, 5.804, 2.759], [4.265, 1.323, 8.782], [2.927, 5.186, 10.362], [1.252, 7.617, 6.743], [8.027, 4.845, 0.354], [7.94, 8.222, 4.441], [1.421, 2.264, 1.916], [0.199, 9.693, 7.401], [9.221, 3.39, 7.078], [3.88, 6.355, 8.15], [9.786, 0.5, 9.483], [9.737, 2.76, 4.255], [7.694, 0.429, 3.268], [0.929, 7.369, 3.98], [6.005, 9.824, 5.346], [5.575, 4.304, 9.317], [0.903, 6.811, 1.095], [1.706, 9.235, 2.034], [1.015, 6.26, 9.027], [0.352, 4.679, 2.842]], "Zr": [[4.921, 0.083, 7.071], [5.776, 8.875, 0.055], [5.953, 1.632, 10.05], [2.797, 7.346, 9.669], [7.941, 1.795, 6.941], [9.017, 4.871, 3.815], [3.474, 1.605, 1.595], [10.361, 7.886, 8.349], [0.268, 2.064, 0.159], [9.765, 5.786, 10.497]]}}, "run_times": ["melt and quench on the learned potential PET-MAD-S 1.6 (with VASP's single points, to correct its pressure), 6 runs (99 to 101 atoms): 5,916 to 6,649 s each on 4 vCPUs (AMD EPYC).", "r²SCAN+rVV10 relaxation in VASP, 6 runs (99 to 101 atoms): 161 to 403 s each on 16 vCPUs (AMD EPYC, Intel Xeon).", "r²SCAN response to a field in VASP, 4 runs (99 to 101 atoms): 703 to 1,583 s each on 16 vCPUs (AMD EPYC, Intel Xeon).", "r²SCAN+rVV10 force constants in VASP, 4 runs (99 to 101 atoms): 479 to 611 s each on 16 vCPUs (AMD EPYC).", "r²SCAN+rVV10 elastic constants in VASP, 6 runs (99 to 101 atoms): 458 to 905 s each on 16 vCPUs (AMD EPYC, Intel Xeon).", "HSE06 levels in VASP, 4 runs (99 to 101 atoms): 125 to 179 s each on 16 vCPUs (AMD EPYC, Intel Xeon).", "r²SCAN optical spectrum in VASP, 4 runs (99 to 101 atoms): 424 to 707 s each on 16 vCPUs (AMD EPYC, Intel Xeon)."]}